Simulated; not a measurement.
{"formula": "Tl2PuSbSe4", "space_group": "P2/m", "property": "Bader charges", "method": {"name": "r²SCAN+rVV10, with Bader's analysis of the density", "program": "our DFT code", "known_error": "In our tests on over 100 crystals, our DFT code's and VASP's mean charges of an element differed by 0.01 e in the median, and by about 0.3 e at most, in perchlorates, where our DFT code's match a calculation with all the electrons."}, "notes": ["Sites are numbered by element in the order of the structure's list, and are given only where an element's atoms differ by 0.05 e or more.", "A Bader charge is not an oxidation state: in a salt it's usually smaller, and in an alloy it also counts how the atoms share the space.", "Our own script averages the atoms' charges, and gives any maximum of the density on a bond between two like atoms of a non-metal or metalloid to those atoms.", "The values leave out spin–orbit coupling.", "The remaining notes are on the crystal's structure and ground state.", "A partly filled 5f shell has several states in r²SCAN, and a calculation can end in one that is up to 0.1 eV per atom above the lowest, with another gap and another ranking of the magnetic orders.", "r²SCAN puts the filled 5f levels of plutonium too high and the empty ones too low, so the real gap may be much wider than r²SCAN's.", "The ground state's two gaps alone don't show whether spin–orbit coupling has inverted the bands.", "With spin–orbit coupling a gap in r²SCAN+rVV10 is usually too narrow, unless the bands are inverted, so it needn't be nearer the real one than the gap without.", "r²SCAN+rVV10 can choose the wrong magnetic order, or give one to a crystal that really has none."], "caution": "The crystal's structure or ground state is in some doubt; see the notes after the results.", "structure": {"cell": {"a": 7.316, "b": 4.225, "c": 7.923, "beta": 107.89}, "sites": [["Tl", "1a", 0, 0, 0], ["Tl", "1e", 0.5, 0.5, 0], ["Pu", "1f", 0, 0.5, 0.5], ["Sb", "1g", 0.5, 0, 0.5], ["Se", "2m", 0.2386, 0, 0.7097], ["Se", "2n", 0.2654, 0.5, 0.2901]], "relaxed_in": "r²SCAN+rVV10", "starting_structure": "a calculated one from the Alexandria database"}, "values": {"mean_charges_e": {"Tl": 0.55, "Pu": 1.7, "Sb": 1.04, "Se": -0.96}, "charges_of_unlike_sites_e": {"Se1": -1.02, "Se2": -0.9}, "mean_basin_volumes_Å3": {"Tl": 30.8, "Pu": 21.7, "Sb": 22.7, "Se": 31.8}}, "ground_state": {"method": "r²SCAN+rVV10", "program": "our DFT code", "energy_above_hull_meV_per_atom": 6, "magnetic_order": "antiferromagnetic"}, "notes_on_the_results": {"notes": ["The remaining notes are on the crystal's structure and ground state.", "The ground state's moments on plutonium are the spins alone, without the orbital moments that spin–orbit coupling brings. The real moments on plutonium, and their order, may be quite different, or they may vanish."]}, "run_times": {"this_property": ["Our DFT code, r²SCAN+rVV10 single point with Bader charges (16 atoms, 100 k-points, spin-polarised): 2.9 min on 16 vCPUs (Intel Xeon)."]}}